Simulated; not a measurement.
{"step": "Hf(NH3)I2* → Hf(NH2)(HI)I*", "face": "HfN(100)", "about": "Part of a network of reactions for the thermal atomic layer deposition of HfN on itself. The slab was cut from the crystal at rev-vdW-DF2's lattice (a = 4.529 Å), and is 6.9 Å thick, with its lowest 50% of atoms held and Hf and N outermost. In rev-vdW-DF2 it had the lowest surface energy of 6 endings with the film's own formula, of 6 low-index faces that aren't polar, each in its smallest cell. In rev-vdW-DF2's tests of this slab with Cl, CO and an adatom, a finer k-mesh than the energies' moved an energy of adsorption by up to 0.02 eV (1.1%), a wider cell (where the site was the same) by 0.01 eV (0.6%), and more held layers by 0.07 eV (3.0%), where the percentages are of those energies' mean size. Its low work function can bring the program's warning of density in the vacuum, but 7.5 Å more vacuum moved the energies of NH₃, NH₂ and Br by at most 0.001 eV (0.1% of their binding). Vibrations are taken on a rigid slab, so by the reduced mass the stretch of a bond to one of its N, other than H's, can be a quarter or more too low.", "method": "Plane-wave PAW DFT in our DFT code. rev-vdW-DF2 made the structures and vibrations, from starts that learned potentials proposed, and r²SCAN+rVV10, optB88-vdW and RPBE are single points on those structures. optB88-vdW is close kin to rev-vdW-DF2, so their agreement shows little, and RPBE has no dispersion, so it binds large fragments too weakly. A star marks what is adsorbed. Each fragment is alone in its cell on a clean face, where a film that grows is crowded and rough. Energies are electronic, with no zero-point energy unless they say so. The slab is Hf40N40, with its lowest 40 atoms held, in a cell of 1.03 nm² by 25 Å, with a dipole correction. Its k-mesh is 2×2 shifted for structures and 3×3 for energies, which are extrapolated from a Gaussian smearing of 0.2 eV. Each energy had a search for lower electronic states. rev-vdW-DF2's also tested for a magnet, and the other methods have spin only where it found one. Wavenumbers are with the slab held still, so by the reduced mass the stretch of a bond to one of its atoms is too low, by up to about half where that atom is much the lighter. Reactants and products are each at their lowest found, and apart, from runs that aren't among those timed here. Atoms count as bonded within 1.22 times the sum of their covalent radii plus 0.1 Å, and hollows of different stacking aren't told apart.", "search": "The learned potential PET-MAD began 18 scans and 40 guesses with the bonds half made, and refined the lowest, which it also tried at 24 other places. Another learned potential climbed from 32 copies of the lowest tops. DFT tried 1 of the lowest paths, and a lower one may exist. Moves between sites and conformers are taken to be faster than the step. One calculator jumped between all these structures, which is the likely cause of any warning on its trajectory's energy.", "known_errors": ["Against 15 barriers of small molecules on Ru, Rh, Ir and NiAl, derived from measurements (three are those of functionals that match molecular beams, one of them RPBE), the mean absolute error was 0.41 eV (46% of the mean size) in rev-vdW-DF2, 0.50 (55%) in r²SCAN+rVV10, 0.35 (39%) in optB88-vdW and 0.16 (18%) in RPBE. On average rev-vdW-DF2 put the 7 from the gas 0.56 eV (77%) too low, the 5 splittings on the surface 0.29 eV (31%) too low and the 3 recombinations 0.28 eV (22%) too high. In rev-vdW-DF2, 29 differences between them of over 0.2 eV (0.87 on average) were 58% off, and 86% had the right sign. So rev-vdW-DF2 missed our pass mark (0.2 eV and 25%, with differences under 50% off and 85% right in sign). RPBE met it. Trends between faces are barely tested. No measured case had a halogen, a precursor or a large ligand, or was on Mo or a silicide.", "In all 26 whole reactions that were checked against tabulated enthalpies (of metal halides, carbonyls and RuO₄), all four methods put the way from the gaseous precursor to the film too far uphill, by a mean 1.6 to 1.9 eV a molecule (47% to 57% of the mean size). Their spread doesn't show this error, and how it's shared among the steps is unknown.", "A random 162 steps were searched again on PET-MAD alone, about three times as hard and from another seed. In rev-vdW-DF2 its top was over 0.1 eV lower (about 14% of a typical barrier) in 24, and that much higher in 11. Only 10 of the lower ones were converged saddles that lead to the products, and those were at most 0.5 eV lower.", "As a test of the program alone, VASP made r²SCAN+rVV10 single points on the same structures for 1099 steps of smaller fragments without spin. Its barriers differed from our DFT code's by a mean 0.004 eV (0.6% of their mean size), and by at most 0.03."], "outcome": "On the lowest proposed path DFT couldn't converge this step's saddle, so the barrier is only an estimate, which may be too high or too low. The top is no stationary point: DFT relaxed it with its reacting coordinates held where PET-MAD's path was highest, and with springs on any other bond within the adsorbate that was about to part. ", "reaction_energy_eV": {"rev-vdW-DF2": 1.34, "r²SCAN+rVV10": 1.43, "optB88-vdW": 1.31, "RPBE": 1.37, "range": "0.12 eV, 9% of their mean size (0.12 eV without RPBE)", "signs": "agree"}, "in_rev-vdW-DF2": {"apart": {"Hf(NH3)I2*": "Hf to 4 Hf and 1 N; I to 1 Hf (×2)", "Hf(NH2)(HI)I*": "Hf to 4 Hf and 1 N; I to 1 Hf (×2); N to 1 Hf"}, "at_the_top": {"bonds_to_the_slab_Å": {"Hf1–N(s)": [2.1], "Hf1–Hf(s)": [3.11, 3.13, 3.13, 3.17], "I3–Hf(s)": [3.01], "N4–Hf(s)": [2.31]}, "own_bonds_Å": {"Hf1–I2": 3.35, "Hf1–I3": 2.88, "Hf1–N4": 2.19, "N4–H5": 1.03, "N4–H6": 1.03, "I2–H7": 1.64}, "bader_charge_e": -0.27, "bader_charges_e": {"Hf1": 1.07, "I2": -0.02, "I3": -0.66, "N4": -1.32, "H5": 0.34, "H6": 0.34, "H7": -0.01}, "work_function_eV": {"clean": 2.87, "with_it": 2.96}, "d_band_centre_of_the_bonded_atoms_when_clean_eV": 1.44, "largest_move_of_a_slab_atom_Å": 0.13, "wavenumbers_cm-1": "390i 7 30 31 40 67 75 89 112 133 161 218 360 445 452 640 672 1439 2036 3291 3375", "structure_Å": "Hf1 0.00 0.00 2.09; I2 0.43 -0.24 5.40; I3 -2.47 1.21 2.93; N4 1.95 -0.96 2.27; H5 2.04 -1.93 2.60; H6 2.78 -0.44 2.59; H7 1.61 -0.79 4.40; Hf(s) -2.10 1.05 -0.05; Hf(s) -1.07 -2.04 -0.02; Hf(s) 2.03 -1.01 -0.04; Hf(s) 1.00 2.09 -0.02; N(s) -0.03 0.02 -0.01"}}, "run_times": ["a search for a fragment's poses with the learned potential PET-MAD (87 atoms): 442 s on 16 vCPUs (Intel Xeon).", "a search for a step's saddles with the learned potential PET-MAD (87 atoms): 1,188 s on 16 vCPUs (Intel Xeon).", "rev-vdW-DF2 search for a saddle and its ends in our DFT code, with the learned potential PET-MAD choosing the steps (87 atoms): 4,946 s on 16 vCPUs (AMD EPYC).", "rev-vdW-DF2 relaxation of a slab in our DFT code (80 atoms): 41 s on 16 vCPUs (AMD EPYC).", "rev-vdW-DF2 single point on a slab in our DFT code, with a search for lower electronic states, 3 runs (80 to 87 atoms): 50 to 742 s each on 16 vCPUs (AMD EPYC, Intel Xeon).", "r²SCAN+rVV10 single point on a slab in our DFT code, with a search for lower electronic states, 2 runs (80 to 87 atoms): 185 to 271 s each on 16 vCPUs (AMD EPYC, Intel Xeon).", "optB88-vdW single point on a slab in our DFT code, with a search for lower electronic states, 2 runs (80 to 87 atoms): 68 to 77 s each on 16 vCPUs (AMD EPYC).", "RPBE single point on a slab in our DFT code, with a search for lower electronic states, 2 runs (80 to 87 atoms): 60 to 80 s each on 16 vCPUs (AMD EPYC, Intel Xeon).", "searches for saddles and their ends with a learned potential, and not DFT (87 atoms): 30 s on one shared H100.", "rev-vdW-DF2 force constants of an adsorbate by finite differences in our DFT code, 2 runs (87 atoms): 389 to 436 s each on 16 vCPUs (AMD EPYC)."]}